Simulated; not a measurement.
{"formula": "La2Mg3Cu9", "space_group": "C222", "property": "electric field gradients and quadrupole couplings", "method": {"name": "r²SCAN", "program": "dft", "known_error": "In our tests on 74 crystals, 83 quadrupole couplings of various elements lay typically 10% from the measured ones, and within 25% four times in five, though small ones can be far off."}, "notes": ["The gradients are for atoms at rest. Vzz is the tensor's principal value of largest size. A coupling is the size of eQVzz/h, for the isotope's tabulated quadrupole moment Q (Stone, IAEA, INDC(NDS)-0833, 2021). A site's number counts its element's sites in the structure's order."], "caution": "Some of these results are doubtful; see the notes after them.", "values": {"sites": {"La": {"Vzz_1e21_V_per_m2": -6.02, "asymmetry": 0.04, "isotope": "139La", "quadrupole_coupling_size_MHz": 30.0, "highest_NQR_line_MHz": 6.43}, "Mg1": {"Vzz_1e21_V_per_m2": 0.52, "asymmetry": 0.42, "isotope": "25Mg", "quadrupole_coupling_size_MHz": 2.52, "highest_NQR_line_MHz": 0.732}, "Mg2": {"Vzz_1e21_V_per_m2": -0.33, "asymmetry": 0.75, "isotope": "25Mg", "quadrupole_coupling_size_MHz": 1.58, "highest_NQR_line_MHz": 0.436}, "Mg3": {"Vzz_1e21_V_per_m2": -0.42, "asymmetry": 0.52, "isotope": "25Mg", "quadrupole_coupling_size_MHz": 2.02, "highest_NQR_line_MHz": 0.579}, "Cu1": {"Vzz_1e21_V_per_m2": 1.89, "asymmetry": 0.32, "Vzz_axis": "along a (towards a neighbouring Mg)", "isotope": "63Cu", "quadrupole_coupling_size_MHz": 10.1, "highest_NQR_line_MHz": 5.12}, "Cu2": {"Vzz_1e21_V_per_m2": -1.88, "asymmetry": 0.77, "Vzz_axis": "at 45° to its shortest bond (to Cu)", "isotope": "63Cu", "quadrupole_coupling_size_MHz": 10.0, "highest_NQR_line_MHz": 5.49}, "Cu3": {"Vzz_1e21_V_per_m2": -3.29, "asymmetry": 0.99, "isotope": "63Cu", "quadrupole_coupling_size_MHz": 17.5, "highest_NQR_line_MHz": 10.1}, "Cu4": {"Vzz_1e21_V_per_m2": 3.29, "asymmetry": 0.74, "Vzz_axis": "at 50° to its shortest bond (to Cu)", "isotope": "63Cu", "quadrupole_coupling_size_MHz": 17.5, "highest_NQR_line_MHz": 9.5}}}, "structure": {"cell": {"a": 5.294, "b": 9.385, "c": 9.351}, "sites": [["La", "4k", 0.25, 0.25, 0.746], ["Mg", "2a", 0, 0, 0], ["Mg", "2b", 0, 0.5, 0], ["Mg", "2c", 0.5, 0, 0.5], ["Cu", "2d", 0, 0, 0.5], ["Cu", "4k", 0.25, 0.25, 0.0673], ["Cu", "4k", 0.25, 0.25, 0.4381], ["Cu", "8l", 0.2328, 0.0639, 0.2561]], "relaxed_in": "r²SCAN", "starting_structure": "a guess, made by putting other elements into another crystal's structure, and relaxing or resizing it with learned potentials"}, "ground_state": {"method": "r²SCAN", "program": "dft", "energy_above_hull_meV_per_atom": 38, "magnetic_order": "none"}, "notes_on_the_results": {"notes": ["By Löwdin's projections, Cu1's d orbitals hold 9.80 electrons, and dxy + dx²−y² − (dxz + dyz)/2 − dz² is −0.01, with z along the axis of Vzz; Cu3's d orbitals hold 9.77 electrons, and dxy + dx²−y² − (dxz + dyz)/2 − dz² is −0.01, with z along the axis of Vzz; Cu4's d orbitals hold 9.78 electrons, and dxy + dx²−y² − (dxz + dyz)/2 − dz² is +0.01, with z along the axis of Vzz. These counts move charge from anions to cations, so they compare only between sites with like neighbours, and to about 0.03 electron. A positive imbalance makes Vzz more positive, but uneven p orbitals, which aren't counted, often outweigh it.", "At La, Mg1, Mg2 and Mg3, a coarser mesh of k-points may change the gradient by up to a quarter, or by 0.04 × 10²¹ V/m² where it is small.", "Where the asymmetry is near 1, Vzz's sign and axis say little."]}, "run_times": {"this_property": ["r²SCAN single point with electric field gradients, 2 runs (14 atoms): 24 s (384 k-points) and 73 s (864 k-points) on 16 vCPUs.", "r²SCAN single point (14 atoms, 384 k-points): 53 s on 16 vCPUs (Intel Xeon).", "Together these used 40 vCPU-minutes."]}}